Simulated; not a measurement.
{"formula": "Rb3V2Br9", "space_group": "P6_3/mmc", "property": "electronic permittivity and Born charges", "method": {"name": "HSE06 perturbation theory, with the ions held, on the structure from r²SCAN+U+rVV10 (U = 1 eV on V), in its magnetic order", "program": "dft", "known_error": "In our tests of HSE06 on 15 magnetic insulators, beside four in which it gave no value or didn't finish, the electronic permittivity was typically 6% from the measured one, and no crystal's mean error was much over 10%, except in two compounds of Eu, whose values were 20 and 51% too high."}, "notes": ["The indices and the reflectance, at normal incidence, hold well below the gap and above the vibrations, and the polarisability is by Clausius and Mossotti's relation. A single permittivity is a mean over directions, and the single index and the reflectance follow from the mean electronic permittivity. The principal indices are listed lowest first, and the birefringence is their spread.", "Tensors have x along a and y in the plane of a and b, and a Born tensor is that of the atom at its site's listed position, with a row for each direction of the field. An element's sites are numbered in the structure's order.", "The structure's stability wasn't tested in HSE06.", "The remaining notes are on the crystal's structure and ground state.", "In our tests on five chlorides and bromides, the gap in r²SCAN with a U was up to 1.5 eV too narrow.", "r²SCAN+U+rVV10 can choose the wrong magnetic order, or give one to a crystal that really has none."], "caution": "Some of these results are doubtful; see the notes after them.", "values": {"electronic_permittivity": 3.45, "refractive_index": 1.86, "principal_refractive_indices": [1.854, 1.854, 1.865], "birefringence": 0.01, "reflectance_below_the_gap": 0.09, "electronic_polarisability_Å3_per_formula_unit": 46.3, "electronic_permittivity_tensor": [[3.44, 0, 0], [0, 3.44, 0], [0, 0, 3.48]], "born_charges_e": [{"site": "Rb1", "mean": 1.3, "tensor": [[1.43, 0, 0], [0, 1.43, 0], [0, 0, 1.05]]}, {"site": "Rb2", "mean": 1.32, "tensor": [[1.27, 0, 0], [0, 1.27, 0], [0, 0, 1.42]]}, {"site": "V", "mean": 2.84, "tensor": [[2.71, 0, 0], [0, 2.71, 0], [0, 0, 3.1]]}, {"site": "Br1", "mean": -1.08, "tensor": [[-0.61, 0, 0], [0, -1.28, 0], [0, 0, -1.34]]}, {"site": "Br2", "mean": -1.07, "tensor": [[-0.68, 0, 0], [0, -1.51, -0.53], [0, -0.44, -1.01]]}]}, "structure": {"cell": {"a": 7.358, "c": 18.409}, "sites": [["Rb", "2b", 0, 0, 0.25], ["Rb", "4f", "1/3", "2/3", 0.0733], ["V", "4f", "1/3", "2/3", 0.6572], ["Br", "6h", 0.5072, 0.0144, 0.25], ["Br", "12k", 0.1688, 0.3376, 0.5874]], "relaxed_in": "r²SCAN+U+rVV10 (U = 1 eV on V)", "starting_structure": "a calculated one from the Materials Project"}, "ground_state": {"method": "r²SCAN+U+rVV10", "program": "dft", "energy_above_hull_meV_per_atom": 0, "magnetic_order": "ferromagnetic", "kind_of_order_is_decided_in_this_method": false}, "notes_on_the_results": {"notes": ["Where the gap without exact exchange is narrow or closed, as it is here, HSE06's electronic permittivity can be far off.", "The remaining notes are on the crystal's structure and ground state.", "The magnetic order is undecided, since the lowest states are too close to rank with confidence.", "The gap depends on the order: in r²SCAN+U+rVV10 and on the same k-points, another state, with opposed spins and no net moment, has a gap that is 0.22 eV wider."]}, "run_times": {"this_property": ["HSE06 single point (28 atoms, 18 k-points, spin-polarised): 14 min on 16 vCPUs (AMD EPYC).", "HSE06 DFPT permittivity and Born charges with their ground state (28 atoms, 18 k-points, further k-points of its own for the field's response, spin-polarised): 15 min on 32 vCPUs (AMD EPYC).", "Together these used 12 vCPU-hours."]}}